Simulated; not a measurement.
{"formula": "SrBi2O4", "space_group": "C2/m", "property": "point defect", "of": {"defect": "Li on Sr's site"}, "method": {"name": "r²SCAN+rVV10 supercell at one k-point, searched from several starting structures in PBEsol, corrected for its size, and set against HSE06's band edges", "program": "VASP 6.6.1, with our DFT code for the band edges and the permittivity, and pydefect 0.10.1 for the correction", "known_error": "Twenty-four acceptors' levels were 0.26 eV from measured ones on average, and mostly too deep; formation energies were 0.5 eV off for Schottky and Frenkel pairs, nearly all in halides, and a like calculation of neutral oxygen vacancies was 0.8 eV off."}, "notes": ["Charges from +3 to −1 were calculated, in a supercell of 56 atoms whose images lie 10.5 Å apart. There, at one mean-value k-point, away from Γ, VASP relaxed 35 defect structures with PBEsol, and then, with r²SCAN+rVV10, the best at each charge that the defect held. A relaxation stops, often at its first step in the second functional, once it is predicted to gain under 4 meV more in the first or 8 meV in the second, and that gain is counted. One that runs out of steps may have up to 50 meV left. The size correction (after Kumagai and Oba) uses a static permittivity of 9 to 26 by axis.", "This Li has no valence electron left to give once the defect's charge is −1, so at +1 and +3 the further holes are on the host's atoms. Only the nearest neighbours are listed, so longer bonds may be left out.", "The remaining notes are on the crystal's structure and ground state.", "Without spin–orbit coupling, a wide gap in r²SCAN+rVV10 of an oxide of Bi is typically within about 10% of the measured edge of absorption.", "With spin–orbit coupling a gap in r²SCAN+rVV10 is usually too narrow, so it needn't be nearer the real one than the gap without."], "caution": "Some of these results are doubtful; see the notes after them.", "structure": {"cell": {"a": 19.22, "b": 4.328, "c": 5.991, "beta": 93.55}, "sites": [["Sr", "4i", 0.2349, 0, 0.2605], ["Bi", "4i", 0.101, 0, 0.8121], ["Bi", "4i", 0.4248, 0, 0.7258], ["O", "4i", 0.0914, 0, 0.1713], ["O", "4i", 0.2056, 0, 0.8501], ["O", "4i", 0.3267, 0, 0.5764], ["O", "4i", 0.4057, 0, 0.0739]], "relaxed_in": "r²SCAN+rVV10", "starting_structure": "a calculated one from the Materials Project"}, "values": {"stable_charges": null, "transition_levels": null, "formation_energy_with_fermi_level_at_valence_band_top_eV": null, "formation_energy_with_fermi_level_in_mid_gap_eV": null}, "ground_state": {"method": "r²SCAN+rVV10", "program": "our DFT code", "energy_above_hull_meV_per_atom": 0, "magnetic_order": "none"}, "notes_on_the_results": {"notes": ["The band edges are HSE06's, by our DFT code, 3.7 eV apart. Aligned by the mean electrostatic potential, HSE06's valence-band top lies 0.52 eV below r²SCAN+rVV10's, and its conduction-band bottom 0.18 eV above r²SCAN+rVV10's, whose gap is 3.03 eV with the supercell's settings. These values leave out spin–orbit coupling, which narrows the ground state's gap by 0.17 eV. Unless it is said below, a deep level stays put while those edges move, so its depth changes by that edge's shift.", "The defect's levels aren't settled, since at a charge of +3, +2 and +1 the whole cell rearranged. Started from the same rearrangement, the perfect supercell gains nothing that matters in PBEsol, so the rearrangement is the defect's own, and reaches too far for this cell.", "The study goes on without counting those runs of the defect, so none of the numbers below is settled. As the Fermi level rises through the gap, the defect's charge goes from +3 to +1, then 0, then −1. (+3/+1) isn't settled: at a charge of +2, a state that holds its electron may be missing. Whatever that state's energy, the charges +3 and +1 cross 0.59 eV above the valence-band top and 3.14 eV below the conduction-band bottom. The charge of +1 may not be stable at all, since the state at a charge of +2 may lie lower. (+1/0) lies 0.66 eV above the valence-band top and 3.07 eV below the conduction-band bottom. (0/−1) lies 0.85 eV above the valence-band top and 2.88 eV below the conduction-band bottom: its hole traps itself on a pair of O that were 2.90 Å apart. That comes from the closed shell's own orbital, counted from the band edge, which avoids the self-interaction that spreads such a carrier. This level moves with that edge, so HSE06's shift is no part of its depth. A missing state could only deepen the acceptor level.", "At a charge of −1, it has 4 O at 1.99 to 2.58 Å, where Sr had 7 O at 2.49 to 2.78 Å (of which 3 O are now 3.51 to 3.93 Å away), and lies 0.8 Å off the site. At a charge of +1, it has 4 O at 1.95 to 2.53 Å, where Sr had 7 O at 2.49 to 2.78 Å (of which 3 O are now 3.10 to 4.02 Å away), and lies 0.7 Å off the site, and one O atom has moved 1.7 Å off its site, and two O have formed a bond of 1.52 Å. At a charge of +3, it has 4 O at 1.94 to 2.21 Å, where Sr had 7 O at 2.49 to 2.78 Å (of which 3 O are now 2.98 to 3.23 Å away), and lies 1.0 Å off the site, and one O atom has moved 2.3 Å towards the defect's site, and two O have formed a bond of 1.48 Å. At a charge of 0 the defect has the trapped hole. It is shared by two O, which close from 2.90 to 2.39 Å and hold 46% and 30% of its orbital.", "Formation energy, not settled: 1.19 eV with the Fermi level in mid-gap (0.35 eV at the valence-band top and −0.68 eV at the conduction-band bottom), under the conditions of growth that favour the defect most, with chemical potentials, counted from the elements at 0 K, of −2.63 eV for Li and −5.50 eV for Sr, in equilibrium with O₂ gas at 1000 K and 1 bar, solid Bi₂O₃ from the Materials Project and solid LiBiO₂ from the Materials Project. Where the energy is below zero, the defect would form until it had moved the Fermi level.", "At a charge of 0 the defect can capture an electron from the conduction-band bottom, which frees 2.88 eV. Its luminescence isn't settled, since its levels aren't, so these numbers are only for information. The atoms then move, by 6.8 amu^½ Å in mass-weighted distance, and give 1.07 eV to phonons, so the emission peaks at 1.81 eV. Of that relaxation, 0.26 eV is the correction for the cell's size, mostly for the ions' polarisation beyond it. The motion and its forces are only those within the cell. By the forces that set off that motion, the phonons' mean energy is 47 meV, and so the Huang–Rhys factor is 23. That makes the band 0.53 eV wide at half its height in the cold, and 0.62 eV at 300 K. The two states' parabolas cross 0.76 eV up, which is the classical barrier to capture without light. Any error in HSE06's gap passes into these energies.", "At a charge of +3, +2 and +1 at least one starting structure didn't settle, or rearranged the whole cell, and is left out.", "These further numbers aren't settled. States at a charge of +3, +2 and +1 aren't counted, since the whole cell rearranged. If they are counted, then by r²SCAN+rVV10's own states, at +3, +2, +1, 0 and −1, without the trapped one, (+3/+1) lies 0.75 eV above the valence-band top, (+1/−1) lies 1.06 eV above the valence-band top, the metastable (+3/+2) lies 1.15 eV above the valence-band top and the uncounted state at a charge of +2 misses being stable by 0.40 eV."]}, "run_times": {"this_property": ["Our DFT code, r²SCAN single point, 2 runs (14 atoms): 7 s (36 k-points) and 18 s (160 k-points) on 4 vCPUs (AMD EPYC).", "Our DFT code, r²SCAN single point with band energies (14 atoms, 36 k-points, bands at 94 k-points): 7 s on 16 vCPUs (AMD EPYC).", "Our DFT code, r²SCAN single point with band energies, 3 runs (14 atoms): from 8 s (100 k-points, bands at 4 k-points) to 13 s (36 k-points, bands at 32 k-points) on 4 vCPUs (AMD EPYC), summing to 32 s.", "Our DFT code, HSE06 single point with band energies (14 atoms, 25 k-points, bands at 9 k-points): 52 s on 16 vCPUs (AMD EPYC).", "Our DFT code, r²SCAN DFPT Γ-point phonons, permittivity and Born charges with their ground state (14 atoms, 36 k-points, further k-points of its own for the field's response): 56 s on 4 vCPUs (AMD EPYC 9R45).", "pydefect, finite-size charge corrections, 50 runs: 2 to 4 s each on 4 vCPUs, summing to 1.9 min.", "Its runs, timed or not, include those on the perfect crystal, and any on an element, but not those behind its hull of competing phases."]}}